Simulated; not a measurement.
{"formula": "Ag2HgSiO4", "space_group": "Fmm2", "property": "Raman spectrum", "method": {"name": "harmonic modes at Γ, from force constants, Born charges and Raman tensors by perturbation theory in r²SCAN, with Placzek's formula for a powder's areas at 532 nm and 300 K, off resonance", "program": "The DFT code, with our own scripts for the modes, their symmetries and their areas", "known_error": "In our tests on 40 insulators, half of 110 measured Raman lines were met within 1.4%, and nine in ten within 7%."}, "notes": ["Those differ slightly, which adds to the error of any difference between the runs, and can by itself fail a check.", "Strongest means of largest area. Widths aren't calculated, and a narrow line may stand taller.", "A mode whose frequency is imaginary or zero has no Raman strength.", "Only a few kinds of bond are examined in naming a mode's motion, so it may also stretch others.", "A negative frequency is an imaginary one.", "Stability away from Γ wasn't calculated.", "The remaining notes are on the crystal's structure and ground state.", "r²SCAN puts Cu's and Ag's filled d levels too high, so such a compound's gap is typically 0.8 to 1.5 eV too narrow, and can close."], "caution": "Some of these results are doubtful; see the notes after them.", "structure": {"cell": {"a": 6.554, "b": 6.69, "c": 10.486}, "sites": [["Ag", "8b", 0.25, 0.25, 0], ["Hg", "4a", 0, 0, 0.2172], ["Si", "4a", 0, 0, 0.7628], ["O", "8c", 0, 0.1924, 0.6644], ["O", "8d", 0.2049, 0, 0.8502]], "relaxed_in": "r²SCAN", "starting_structure": "a calculated one from the Alexandria database"}, "values": {"lines_allowed_by_symmetry": 21, "strongest_line_cm-1": null, "strongest_line_percent_of_area": null, "strongest_line_efficiency_1e-9_per_cm_per_sr": null, "total_efficiency_1e-9_per_cm_per_sr": null, "lines": [{"frequency_cm-1": -14, "symmetry": "B2", "area_percent_of_strongest": null, "kinetic_energy_and_motion": "Ag 61%, Hg 33%"}, {"frequency_cm-1": 19, "symmetry": "B1", "area_percent_of_strongest": null, "kinetic_energy_and_motion": "Ag 58%, Hg 37%"}, {"frequency_cm-1": 37, "symmetry": "B1", "area_percent_of_strongest": null, "kinetic_energy_and_motion": "Ag 86%"}, {"frequency_cm-1": 41, "symmetry": "B2", "area_percent_of_strongest": null, "kinetic_energy_and_motion": "Ag 89%"}, {"frequency_cm-1": 55, "symmetry": "A1", "area_percent_of_strongest": null, "kinetic_energy_and_motion": "Hg 59%, Ag 21%"}, {"frequency_cm-1": 91, "symmetry": "A2", "area_percent_of_strongest": null, "kinetic_energy_and_motion": "Ag 97%"}, {"frequency_cm-1": 140, "symmetry": "B1", "area_percent_of_strongest": null, "kinetic_energy_and_motion": "O 57%, Hg 18%; shifts SiO₄ groups"}, {"frequency_cm-1": 179, "symmetry": "B2", "area_percent_of_strongest": null, "kinetic_energy_and_motion": "O 72%"}, {"frequency_cm-1": 199, "symmetry": "A1", "area_percent_of_strongest": null, "kinetic_energy_and_motion": "O 43%, Ag 36%, Si 20%; shifts SiO₄ groups"}, {"frequency_cm-1": 253, "symmetry": "B1", "area_percent_of_strongest": null, "kinetic_energy_and_motion": "O 91%; turns SiO₄ groups"}, {"frequency_cm-1": 256, "symmetry": "A2", "area_percent_of_strongest": null, "kinetic_energy_and_motion": "O 100%; turns SiO₄ groups"}, {"frequency_cm-1": 380, "symmetry": "B2", "area_percent_of_strongest": null, "kinetic_energy_and_motion": "O 81%; turns SiO₄ groups"}, {"frequency_cm-1": 388, "symmetry": "A2", "area_percent_of_strongest": null, "kinetic_energy_and_motion": "O 97%; bends SiO₄ groups"}, {"frequency_cm-1": 438, "symmetry": "B1", "area_percent_of_strongest": null, "kinetic_energy_and_motion": "O 70%, Si 28%; bends SiO₄ groups"}, {"frequency_cm-1": 446, "symmetry": "A1", "area_percent_of_strongest": null, "kinetic_energy_and_motion": "O 98%; bends SiO₄ groups"}, {"frequency_cm-1": 454, "symmetry": "B2", "area_percent_of_strongest": null, "kinetic_energy_and_motion": "O 65%, Si 34%; bends SiO₄ groups"}, {"frequency_cm-1": 493, "symmetry": "A1", "area_percent_of_strongest": null, "kinetic_energy_and_motion": "O 77%, Si 23%; bends SiO₄ groups"}, {"frequency_cm-1": 810, "symmetry": "B2", "area_percent_of_strongest": null, "kinetic_energy_and_motion": "O 62%, Si 38%; stretches Si–O antisymmetrically"}, {"frequency_cm-1": 830, "symmetry": "A1", "area_percent_of_strongest": null, "kinetic_energy_and_motion": "O 99%; stretches Si–O symmetrically"}, {"frequency_cm-1": 871, "symmetry": "A1", "area_percent_of_strongest": null, "kinetic_energy_and_motion": "O 59%, Si 41%; stretches Si–O antisymmetrically"}, {"frequency_cm-1": 892, "symmetry": "B1", "area_percent_of_strongest": null, "kinetic_energy_and_motion": "O 56%, Si 44%; stretches Si–O antisymmetrically"}], "optical_modes_by_where_symmetry_allows_them": {"Raman": "3A2", "Raman and infrared": "6A1 + 6B1 + 6B2"}, "mean_electronic_permittivity": null}, "ground_state": {"method": "r²SCAN", "program": "dft", "energy_above_hull_meV_per_atom": 81, "magnetic_order": "none"}, "notes_on_the_results": {"notes": ["In r²SCAN the crystal has almost no gap, so any laser would be in resonance.", "In r²SCAN the gap is only 0.09 eV, under our limit of 0.1 eV, below which the response to a field may not be converged.", "In r²SCAN the least direct gap is only 0.40 eV, under our limit of 0.7 eV, below which a response of third order depends strongly on the gap, and may not be converged. So the lines' areas, the permittivity and any longitudinal frequency are unsettled, and nothing that rests on them counts as a value.", "Its lines under 50 cm⁻¹ aren't counted among the strongest, in the shares or in the efficiencies. They lie close to the laser's own line, and their areas go nearly as the inverse square of an unsure frequency. As calculated, and in percent of the strongest line above 50 cm⁻¹, those areas are 2 at 19, 35 at 37 and 17 at 41 cm⁻¹.", "By the unsettled areas, the line of largest area above 50 cm⁻¹, at 446 cm⁻¹ and of symmetry A1, has an efficiency of 3767 × 10⁻⁹ per cm and steradian, and 28% of the area of all the transverse lines above 50 cm⁻¹. Together, they have 13692 × 10⁻⁹ per cm and steradian.", "The line at 55 cm⁻¹ is 79% as strong as the strongest, so the calculation's error could make them change places.", "In the vibration at 446 cm⁻¹, with the largest move of an atom taken as 0.1 Å, the first-order changes of length include +0.03 to +0.10 Å for Hg–O (2.13 to 2.38 Å long, and changing most at 2.38) and −0.04 to −0.03 Å for Ag–O (2.31 to 2.41 Å long, and changing most at 2.31).", "For the three strongest lines above 50 cm⁻¹ by the unsettled areas, the sites with at least 15% of the kinetic energy are: O2 (78%) and O1 (21%) in the A1 line at 446 cm⁻¹; Hg (59%) and Ag (21%) in the A1 line at 55 cm⁻¹; O1 (60%), Si (23%) and O2 (17%) in the A1 line at 493 cm⁻¹. An element's sites are numbered in the structure's order.", "With a least direct gap of only 0.40 eV in r²SCAN, the Raman strengths are rough, and in our test a gap of 1.2 eV gave ZnO the wrong strongest line. They grow fast as a gap narrows, so any error in the gap shows in them, and a laser of 2.33 eV that is near the real gap, or above it, gives other strengths, by resonance.", "The lowest frequency is too near zero to tell whether the crystal would distort, since for such a vibration a real one under 60 cm⁻¹ can't be told from an imaginary one.", "Polar modes are given at their transverse frequencies, with only the Raman area that is scattered within about 15 cm⁻¹ of those. Their longitudinal and oblique waves scatter at other frequencies, up to 935 cm⁻¹, and are left out of the lines, the total and the shares.", "Spin–orbit coupling, which this spectrum leaves out, closes the crystal's calculated gap, and if it closes the real one these values don't hold.", "The remaining notes are on the crystal's structure and ground state.", "Spin–orbit coupling takes the ground state's density of states at the Fermi level from 0.00 to 0.03 per eV per atom."]}, "run_times": {"this_property": ["r²SCAN DFPT Γ-point phonons with their ground state (8 atoms, 864 k-points): 14 min on 16 vCPUs (AMD EPYC).", "r²SCAN DFPT Γ-point phonons, permittivity and Born charges with their ground state (8 atoms, 360 k-points, further k-points of its own for the field's response): 8.4 min on 4 vCPUs (Intel Xeon 6975P-C).", "r²SCAN DFPT Γ-point phonons with their ground state (8 atoms, 1,536 k-points): 70 s on 16 vCPUs (AMD EPYC).", "r²SCAN DFPT Raman tensors and χ⁽²⁾ with their ground state (8 atoms, 5×5×5 k-mesh, 9×9×9 k-mesh for the density and further k-points of its own for the field's response): 5.2 min on 16 vCPUs (AMD EPYC).", "Together these used 6.1 vCPU-hours."]}}